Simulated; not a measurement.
{"formula": "ScTaAl", "space_group": "P4/nmm", "property": "relaxed structure and formation energy", "method": {"name": "r²SCAN", "program": "dft", "known_error": "On alloys and other crystals with few anions or none in our tests, it missed measured formation enthalpies by 0.05 eV per atom and volumes by 1.5% on average. Its competing phases and elements may have used any of our builds. Put on one zero, their energies agreed within 0.13 meV per atom in nine of ten, but about one magnetic run in fifty ended in another state."}, "notes": ["A learned potential took the relaxation's first steps, and DFT finished it. No distortion of lower symmetry was looked for, except any that an order of spins or orbitals brings, so the crystal may be unstable against one.", "The values with spin–orbit coupling rest on a further run, with no atom moved. All the others leave it out.", "The hull is built from a list of measured and predicted phases of these elements, in the same method. Most of those were relaxed by a learned potential and then loosely by DFT, which in a few left the potential's cell as it was.", "In our tests the cohesive energies of 22 transition metals missed by 0.4 eV per atom on average, and a compound carries its elements' errors in proportion.", "The states at the Fermi level are averaged over about 0.1 eV.", "The formation energy is relative to hcp Sc (ferromagnetic in r²SCAN, unlike the real metal; the moments lower that metal by about 40 meV per Sc atom), bcc Ta and fcc Al.", "Our list of phases has no other structure of this formula, so none was compared."], "structure": {"origin_choice": 2, "cell": {"a": 3.989, "c": 7.6}, "sites": [["Sc", "2c", 0.25, 0.25, 0.3382], ["Ta", "2a", 0.75, 0.25, 0], ["Al", "2c", 0.25, 0.25, 0.7394]], "relaxed_in": "r²SCAN", "before_relaxation": {"source": "a calculated one from the Alexandria database", "space_group": "P4/nmm", "origin_choice": 2, "cell": {"a": 4.002, "c": 7.585}, "sites": [["Sc", "2c", 0.25, 0.25, 0.3379], ["Ta", "2a", 0.75, 0.25, 0], ["Al", "2c", 0.25, 0.25, 0.7372]]}}, "values": {"formation_energy_eV_per_atom": -0.244, "energy_above_hull_meV_per_atom": 95, "cohesive_energy_eV_per_atom": 5.44, "band_gap_eV": 0.0, "states_at_fermi_level_per_eV_per_atom": 0.5, "unenhanced_sommerfeld_coefficient_mJ_per_K2_per_mol_of_atoms": 1.18, "density_g_per_cm3": 6.95, "volume_Å3_per_atom": 20.15, "magnetic_order": "none", "formation_energy_with_spin_orbit_eV_per_atom": -0.242, "band_gap_with_spin_orbit_eV": 0.0, "states_at_fermi_level_with_spin_orbit_per_eV_per_atom": 0.52, "dimensions_of_bonding": 3, "is_polar": false, "nearest_neighbours_Å": {"Ta–Al": 2.81, "Sc–Al": 2.88}, "neighbours": {"Sc": "5 Al (4 at 2.88 and 1 at 3.05 Å), 4 Ta at 3.25 Å and 4 Sc at 3.74 Å", "Ta": "4 Al at 2.81 Å, 4 Ta at 2.82 Å and 4 Sc at 3.25 Å [distorted cuboctahedron]", "Al": "4 Ta at 2.81 Å and 5 Sc (4 at 2.88 and 1 at 3.05 Å)"}, "shortest_distances_of_other_pairs_Å": {"Al–Al": 3.99}, "lowest_mixture_of_other_formulas": [{"formula": "Sc2Al", "space_group": "P6_3/mmc", "share_of_atoms": 0.5, "formation_energy_eV_per_atom": -0.376, "structure_is_from": "the Materials Project"}, {"formula": "Ta2Al", "space_group": "P4_2/mnm", "share_of_atoms": 0.5, "formation_energy_eV_per_atom": -0.302, "structure_is_from": "the Materials Project"}], "energy_above_that_mixture_meV_per_atom": 95}, "notes_on_the_results": {"notes": ["No lower state came from starting with parallel or opposed spins."]}, "run_times": {"relaxation_and_ground_state": ["The learned potential PET-MAD, first guess at the structure, which DFT may not use (6 atoms): 13 s on 4 vCPUs (AMD EPYC).", "r²SCAN single point, 13 runs: from 5 s (6 atoms, 294 k-points, light settings) to 22 s (12 atoms, 150 k-points, spin-polarised, light settings) on 4 vCPUs, summing to 2.4 min.", "r²SCAN single point (12 atoms, 192 k-points, spin-polarised, light settings): 10 s on 16 vCPUs (AMD EPYC).", "r²SCAN relaxation (6 atoms, 294 k-points, 5 steps): 10 s on 4 vCPUs (Intel Xeon).", "r²SCAN relaxation (6 atoms, 810 k-points, 4 steps): 7 s on 16 vCPUs (Intel Xeon).", "r²SCAN single point with band energies (6 atoms, 384 k-points, bands at 186 k-points): 13 s on 4 vCPUs (AMD EPYC).", "r²SCAN single point with density of states (6 atoms, 144 k-points, 1,152-point k-mesh for the density of states): 11 s on 4 vCPUs (AMD EPYC).", "r²SCAN+SOC single point with density of states (6 atoms, 144 k-points, 1,152-point k-mesh for the density of states): 14 s on 16 vCPUs (AMD EPYC).", "Together these used 21 vCPU-minutes."]}}